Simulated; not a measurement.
{"formula": "C5H7BrO2Pd", "space_group": "P-1", "property": "band gap", "method": {"name": "HSE06, without phonons or spin–orbit coupling, but for the values that name the coupling", "program": "dft", "known_error": ""}, "notes": ["If this gap lies between the filled and the empty d levels of Pd, excitations within that shell can absorb light far below it.", "HSE06's band edges were sought on its k-mesh, at points where the ground state's bands lie at or near their edges, and where its own levels pointed to a narrower gap. So a place that symmetry doesn't fix is usually taken from those bands, and is only rough.", "Coordinates of k are in the reciprocal axes of the conventional cell."], "values": {"band_gap_eV": 3.67, "gap_type": "indirect", "valence_top_at": "zone-boundary point k = (0, 0.5, 0)", "conduction_bottom_at": "near k = (−0.12, 0.16, 0.13)", "least_direct_gap_eV": 3.74, "least_direct_gap_at": "near k = (−0.11, 0.18, 0.04)", "band_gap_with_spin_orbit_eV": 3.64}, "structure": {"cell": {"a": 4.87, "b": 6.051, "c": 12.05, "alpha": 84.97, "beta": 80.33, "gamma": 85.82}, "sites": [["Pd", "2i", 0.1592, 0.1031, 0.1075], ["H", "2i", 0.0692, 0.3951, 0.2728], ["H", "2i", 0.2183, 0.5144, 0.5571], ["H", "2i", 0.2594, 0.2866, 0.4684], ["H", "2i", 0.4187, 0.9422, 0.2669], ["H", "2i", 0.436, 0.271, 0.5857], ["H", "2i", 0.3676, 0.7477, 0.8753], ["H", "2i", 0.4077, 0.5073, 0.1032], ["C", "2i", 0.0121, 0.0245, 0.6415], ["C", "2i", 0.2309, 0.0517, 0.2769], ["C", "2i", 0.2396, 0.2803, 0.2404], ["C", "2i", 0.2466, 0.3351, 0.5541], ["C", "2i", 0.4295, 0.3411, 0.1433], ["O", "2i", 0.0048, 0.2465, 0.6255], ["O", "2i", 0.1999, 0.9028, 0.5967], ["Br", "2i", 0.1225, 0.2246, 0.9048]], "relaxed_in": "r²SCAN+rVV10", "starting_structure": "a measured one from the Crystallography Open Database"}, "ground_state": {"method": "r²SCAN+rVV10", "program": "dft", "energy_above_hull_meV_per_atom": 204, "band_gap_eV": 2.46, "magnetic_order": "none"}, "notes_on_the_results": {"notes": ["The gap with spin–orbit coupling is HSE06's, less the 0.03 eV that the coupling takes from the gap in r²SCAN on this structure."]}, "run_times": {"this_property": ["HSE06 single point with band energies (32 atoms, 32 k-points, bands at 7 k-points): 24 s on 16 vCPUs (AMD EPYC).", "r²SCAN single point, 2 runs (32 atoms): 5 s (32 k-points) and 10 s (126 k-points) on 16 vCPUs.", "r²SCAN single point with band energies, 3 runs (32 atoms, 32 k-points): from 4 s (bands at 15 k-points) to 14 s (bands at 134 k-points) on 16 vCPUs (AMD EPYC), summing to 25 s.", "r²SCAN+SOC single point with band energies (32 atoms, 32 k-points, with a search for the band edges over many further k-points): 25 s on 16 vCPUs (AMD EPYC).", "Together these used 24 vCPU-minutes.", "Of these, the runs added for a study of the band edges with spin–orbit coupling (methods run: r²SCAN, r²SCAN+SOC) used 17 vCPU-minutes.", "A calculation may also rest on runs that weren't added for it."]}}